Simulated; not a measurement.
{"material": "amorphous Sn₅₆Zn₄₄ oxide", "nominal_atomic_percent": {"O": 60.94, "Sn": 21.88, "Zn": 17.19}, "how_its_cells_were_made": "The learned potential PET-MAD-S 1.6 cooled 6 melts of about 100 atoms (starting temperature 3200 to 3600 K) at 70 to 80 K/ps, with its pressure corrected to DFT's, to 45% of their starting temperature, and then to 300 K in a few ps. VASP, in r²SCAN+rVV10 without spin, then relaxed each glass's atoms and volume at 0 K. Springs kept the hot anions from pairing. So fast a quench leaves more disorder than a real glass has, and the composition may really crystallise or unmix.", "cell": "Number 6 of 6. One cell's values scatter about the glass's.", "atoms_in_the_cell": {"O": 61, "Sn": 22, "Zn": 17}, "structure": {"method": "A learned potential's quench, last relaxed in r²SCAN+rVV10 by our DFT code.", "cubic_cell_side_angstrom": 10.743, "positions_angstrom": {"O": [[3.46, 2.69, 5.4], [4.52, 4.75, 7.99], [3.09, 1.23, 7.56], [10.34, 6.85, 6.66], [9.62, 9.52, 6.98], [5.4, 2.15, 9.01], [0.53, 4.25, 3.91], [10.58, 4.71, 9.33], [8.57, 4.74, 4.61], [3.31, 7.15, 10.19], [6.42, 4.4, 2.94], [1.83, 3.59, 7.62], [7.29, 0.22, 3.38], [1.3, 9.78, 10.07], [8.85, 2.32, 3.69], [0.77, 7.13, 4.2], [9.04, 4.51, 1.45], [0.37, 7.22, 10.07], [6.38, 8.24, 0.27], [1.51, 6.28, 1.5], [3.51, 9.24, 1.03], [2.45, 5.21, 5.35], [1.21, 1.47, 5.05], [4.84, 1.94, 2.87], [10.45, 9.93, 4.11], [8.15, 7.28, 8.44], [5.13, 5.37, 5.08], [6.82, 10.22, 8.44], [0.76, 3.76, 1.12], [5.34, 7.18, 8.06], [8.74, 9.36, 1.96], [5.21, 9.57, 3.14], [7.37, 4.76, 9.73], [5.35, 5.51, 0.62], [4.93, 10.74, 5.94], [3.49, 7.12, 3.12], [10.24, 3.45, 6.5], [7.23, 6.43, 6.2], [6.56, 7.22, 2.79], [2.19, 6.87, 7.5], [4.16, 9.8, 8.78], [1.84, 9.86, 6.53], [8.27, 1.14, 6.33], [9.57, 7.02, 1.43], [2.9, 10.39, 3.83], [5.79, 0.12, 0.89], [6.96, 9.08, 6.0], [7.16, 2.61, 0.96], [7.33, 3.93, 7.29], [6.44, 2.59, 4.83], [9.04, 9.95, 9.88], [10.55, 1.22, 1.97], [3.27, 4.22, 2.8], [3.26, 3.72, 10.26], [0.7, 9.1, 1.77], [4.09, 8.04, 5.94], [1.41, 1.74, 9.63], [8.79, 7.43, 4.43], [8.94, 2.08, 9.04], [2.48, 1.21, 1.59], [0.09, 0.87, 7.68]], "Sn": [[7.05, 4.6, 0.95], [2.08, 5.76, 3.37], [10.2, 3.16, 2.48], [8.57, 7.93, 6.5], [1.45, 3.41, 5.63], [0.05, 2.85, 8.52], [6.76, 9.22, 1.99], [1.84, 10.7, 8.44], [4.1, 0.14, 2.06], [8.81, 0.24, 8.16], [4.7, 3.63, 4.12], [8.28, 3.09, 5.75], [5.32, 9.15, 7.2], [3.63, 2.95, 8.49], [10.62, 5.54, 0.47], [7.03, 6.0, 4.27], [6.84, 5.76, 8.07], [3.09, 0.66, 5.58], [1.93, 8.1, 0.49], [10.1, 8.15, 3.05], [3.85, 6.17, 6.65], [6.87, 2.09, 2.83]], "Zn": [[10.14, 5.76, 5.07], [2.66, 3.14, 1.22], [10.72, 0.03, 5.85], [1.28, 7.95, 6.16], [9.19, 0.26, 3.04], [3.98, 5.45, 10.0], [1.18, 0.06, 3.02], [4.85, 6.69, 1.95], [7.56, 8.69, 9.6], [4.64, 8.53, 10.22], [5.55, 0.38, 9.71], [0.55, 6.26, 8.32], [3.92, 8.63, 4.16], [7.17, 2.9, 9.0], [0.91, 0.72, 0.43], [9.88, 8.66, 0.19], [6.8, 0.2, 5.32]]}}, "density": {"method": "The volume that VASP's r²SCAN+rVV10 gave after the learned potential's quench.", "known_error": "It was 4% from the measured density (root mean square) in 45 oxide glasses and dense films.", "g_per_cm3": 6.29}, "thermal_conductivity": {"method": "Calculated by the harmonic theory of Allen and Feldman, in r²SCAN+rVV10 without spin, by our plane-wave PAW DFT code. That relaxed the cell's atoms again at its volume, to 0.003 eV/Å, and found its force constants by perturbation theory, at 500 eV and Γ. They were interpolated to 4×4×4 wavevectors, with the long-ranged forces of the Born charges. A mode's diffusivity sums its couplings to the others by the heat flux, and we gave that sum's delta function a Gaussian's standard deviation of 1 meV, which is four spacings of the lower half of the modes. The modes have Bose–Einstein statistics, and the structure is frozen at every temperature. Anharmonicity, the long free paths of sound waves, any electrons' heat and a film's interfaces are left out.", "known_error": "It usually reads low, and it failed its check on films. For about 55 bulk oxide glasses at room temperature, it gave a median 0.8 of the measured value, and 0.65 to 1.1 for eight in ten. About a quarter of those were measured as diffusivities, which we multiplied by our own heat capacities. For 19 oxide and nitride films the median was 0.8 too, but that range was 0.5 to 1.6, and it predicted the changes between one laboratory's films no better than assuming none. In–Zn and In–Ga–Zn oxides read 0.45 to 0.75, and no oxide of Hf or Zr could be checked. Other temperatures are nearly unchecked, and the cold values can be much lower still, as Si₃N₄'s was at 100 K.", "cautions": ["Some of these results are doubtful; see the notes after them."], "at_300_k_w_per_m_k": 0.814, "along_x_y_and_z_at_300_k_w_per_m_k": [0.816, 0.878, 0.748], "by_temperature_w_per_m_k": {"100 K": 0.451, "150 K": 0.596, "200 K": 0.696, "250 K": 0.765, "300 K": 0.814, "400 K": 0.874, "500 K": 0.906, "600 K": 0.925}, "notes_on_the_results": {"cautions": ["In this cell, the Bragg reflections are near or over our limit for a glass, so there may be some crystalline order.", "In this cell, some interpolated modes away from Γ are imaginary, and are left out."]}}, "dielectric_response": {"method": "Perturbation theory in r²SCAN+rVV10 by our DFT code, on a shifted 2×2×2 mesh, with the ions' part from the harmonic modes at Γ. One soft mode can dominate that part in a cell.", "known_error": "These weren't themselves checked against measurements. In 356 oxide cells both constants were a median 2% above those of a method in VASP, whose static constant erred by about 25% against measured oxides. That one was 1.6 to 1.8 times too high for five of nine films with much La or Zr, and only 0.4 to 0.6 of the four highest measured constants, those of Nb₂O₅, SrTa₂O₆, LaLuO₃ and a bismuth borate.", "electronic_dielectric_constant": 4.3, "static_dielectric_constant": 17.2, "mean_born_charges_e": {"O": -2.08, "Sn": 4.07, "Zn": 2.18}}, "run_times": ["r²SCAN+rVV10 relaxation, perturbation theory with a field and Allen–Feldman sums in our DFT code (100 atoms): 567 s on 16 vCPUs (AMD EPYC)."]}